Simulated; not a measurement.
{"film": "amorphous InGaZnO₄", "defect": "an oxygen vacancy", "method": "Plane-wave PAW DFT in VASP 6.6.1, with the potentials In_d, Ga_d_GW, Zn, O and H, at 450 eV, in a periodic amorphous cell of about 72 metal atoms, made self-consistent at the one k-point (¼, ¼, ¼). Each run begins with a rough one in PBEsol, which in a charged cell gives a BRMIX warning, as it starts from neutral atoms. Every run is a single point at a structure that r²SCAN relaxed in our DFT code, in a cell that a learned potential had quenched. A defect's structure is a minimum from a search about one site. It needn't be the lowest there, nor its charge the stable one. The cell has one defect for about 100 O, and a uniform background cancels any charge. Its O are matched to the perfect film's by the least movement, which also names any vacant site, and a distance from the defect is from the nearest of that site and its H. The O K edge is the absorption of X-rays by one O's 1s electron, in the dipole approximation, as the mean of three polarisations. The cell is made self-consistent, without spin, with a whole 1s electron or half of one taken from that O and from the cell, in the meta-GGA r²SCAN or LAK. With that density held, the empty levels are found at four special k-points. A line's energy is its level, plus the cost in total energy of the whole hole in the same functional, plus one constant for each method, which puts crystalline ZnO's highest peak at 537.6 eV, the median of seven published spectra, which span 1.1 eV. Lines are Gaussians, 1 eV wide at half height, and there are no vibrations or excitations of a second electron. Everything is for 528 to 548 eV. The edge is where the cross-section first reaches 0.25 Mb, the mean energy is weighted by it, and a peak is a maximum that stands out by 3% of the highest. An initial-state shift is the depth of r²SCAN's 1s level with no hole, less the mean in the perfect cell. For that, the levels of the half of the atoms that lie furthest from the defect are aligned with the perfect cell's. The O is the hydroxyl's, or at a vacancy the one within 4 Å whose level the vacancy changes most, up or down. It's compared with the O at the same site of the perfect film. A film's spectrum would be the mean over all its O. In, Ga and Zn count as bonded to O within 2.65, 2.35 and 2.5 Å, and to H within 2.45, 2.2 and 2.25, and H to O within 1.3.", "film's_making": "The film is modelled by 8 cubic, periodic and stoichiometric cells of 168 atoms, with no surface and no hydrogen of their own. A learned potential cooled each from a melt, at 10 K/ps from 1,900 to 700 K, at no pressure. r²SCAN relaxed the cells to zero pressure, though a cube keeps a shear stress of about 1 GPa, and aged them: it put a vacancy (neutral, and +2) or a proton at each O, or a hydride beside each metal atom, relaxed, undid that and relaxed again, and kept any form that was over 0.04 eV lower with no O–O or metal–metal bond. A wider search can still find lower ones. A sputtered or ALD film isn't made so, and its structure may differ.", "known_errors": "At three sites in r²SCAN with a whole hole, a 3×3×3 mesh in place of the four k-points changed the cross-section by 1% on average, and moved the edge and peaks by at most 0.1 eV, though a faint peak can come or go. No larger cell was tried, and no second code has repeated a spectrum.", "lab_check": "Six measured peaks of crystalline β-Ga₂O₃, In₂O₃ and Mg(OH)₂ were compared with our nearest ones. On the scale that we had fixed beforehand, from the highest peaks of ZnO and MgO, r²SCAN's with a whole hole were 1.0 eV off on average, or 30% of the peaks' spacing, which misses our bar of 15%. That matched different peaks of MgO, so after seeing the spectra we set the scale here on ZnO alone. On it the miss is 0.5 eV (15%) with a whole hole in either functional, which is no fresh test. Half a hole does as well on the oxides, but gives no separate first peak in the hydroxide. The heights weren't checked, and we found no measured spectrum of a film like these or of a defect.", "series": "O K edges: oxygen vacancies in amorphous InGaZnO₄", "cell": {"name": "cell 1, site 98", "atoms_with_no_defect": "In24 Ga24 Zn24 O96", "side_Å": 12.93, "film's_density_g/cm³": 5.84}, "charge": "0", "metals_about_the_vacant_site_in_the_perfect_film": "InGaZn", "atoms_within_4_Å_of_the_defect_or_described_below,_by_their_numbers_in_this_cell,_xyz_in_Å": "the vacant site: 0.00 0.00 0.00; Zn 59: 1.42 0.16 0.76; Ga 42: -0.01 0.76 -1.70; In 15: -0.57 -1.83 -0.23; Ga 31: -2.18 0.25 1.40; O 130: -2.50 -0.84 0.02; O 112: -0.89 -0.96 -2.36; O 158: 0.72 2.53 -0.70; O 140: -1.79 1.99 0.91; O 150: 0.92 1.81 2.09; Ga 41: -0.11 2.81 0.92; O 162: -1.69 1.64 -1.89; O 163: -1.22 -0.31 2.87; O 111: 3.02 0.84 -0.11; O 108: 1.19 -2.83 -0.78; O 124: 2.06 -1.06 2.17; O 96: -0.06 -3.08 1.77; O 165: 0.39 1.47 -3.39; In 4: 0.50 -1.86 3.35; Zn 53: -2.80 0.21 -2.70; O 125: 2.69 -0.17 -2.92; O 144: -1.94 -3.48 -0.01", "about_this_form": ["In r²SCAN this form's highest filled level lies 0.3 to 0.7 eV under the conduction edge. "], "O": "atom 144", "is": "the most changed O within 4 Å", "neighbours_(and_how_many_O_each_metal_has)": "Zn at 1.94 Å (4 O), Zn at 2.04 Å (4 O), In at 2.16 Å (5 O), In at 2.17 Å (6 O)", "from_the_defect_Å": 3.98, "in_the_perfect_film": "Zn at 1.97 Å (4 O), Zn at 2.03 Å (4 O), In at 2.11 Å (6 O), In at 2.19 Å (6 O)", "moved_from_there_Å": 0.12, "initial-state_shift_in_r²SCAN_eV": -0.64, "of_which_the_change_from_the_perfect_film_eV": -0.26, "absorption_in_the_perfect_film": {"cross-section_in_Mb_at_every_0.5_eV_from_528_eV": {"r²SCAN, whole hole": "0.00 0.00 0.00 0.00 0.01 0.03 0.09 0.23 0.43 0.67 0.88 1.04 1.05 0.81 0.58 0.45 0.44 0.48 0.52 0.60 0.71 0.78 0.84 0.75 0.58 0.51 0.49 0.49 0.56 0.58 0.50 0.39 0.34 0.34 0.34 0.35 0.36 0.36 0.38 0.43 0.46", "r²SCAN, half a hole": "0.00 0.00 0.00 0.01 0.02 0.06 0.13 0.25 0.42 0.60 0.86 1.20 1.19 0.94 0.70 0.57 0.54 0.52 0.56 0.65 0.78 0.95 0.98 0.82 0.71 0.65 0.59 0.63 0.72 0.72 0.58 0.47 0.43 0.40 0.41 0.42 0.40 0.40 0.45 0.48 0.50", "LAK, whole hole": "0.00 0.00 0.00 0.00 0.01 0.04 0.11 0.26 0.49 0.74 0.90 1.02 0.97 0.73 0.53 0.42 0.43 0.48 0.52 0.60 0.68 0.75 0.79 0.67 0.53 0.47 0.46 0.48 0.55 0.56 0.49 0.38 0.34 0.33 0.33 0.34 0.36 0.36 0.38 0.43 0.46"}, "peaks_in_eV_(and_Mb)": {"r²SCAN, whole hole": "533.8 (1.09), 539.0 (0.84), 542.3 (0.58)", "r²SCAN, half a hole": "533.7 (1.24), 538.8 (1.00), 542.2 (0.74)", "LAK, whole hole": "533.7 (1.03), 538.9 (0.79), 542.3 (0.57)"}, "edge_eV": {"r²SCAN, whole hole": 531.56, "r²SCAN, half a hole": 531.49, "LAK, whole hole": 531.47}, "mean_energy_eV": {"r²SCAN, whole hole": 538.67, "r²SCAN, half a hole": 538.81, "LAK, whole hole": 538.62}}, "absorption_with_the_defect": {"cross-section_in_Mb_at_every_0.5_eV_from_528_eV": {"r²SCAN, whole hole": "0.00 0.00 0.00 0.00 0.01 0.02 0.08 0.19 0.37 0.61 0.83 0.98 0.99 0.82 0.61 0.53 0.53 0.56 0.71 0.80 0.80 0.80 0.73 0.59 0.46 0.42 0.43 0.48 0.54 0.54 0.48 0.40 0.36 0.33 0.32 0.36 0.39 0.40 0.43 0.48 0.49", "r²SCAN, half a hole": "0.00 0.00 0.00 0.01 0.03 0.07 0.14 0.24 0.36 0.53 0.79 0.98 1.02 0.93 0.78 0.69 0.60 0.64 0.79 0.86 0.94 0.98 0.88 0.69 0.57 0.53 0.55 0.63 0.69 0.65 0.56 0.49 0.41 0.38 0.41 0.43 0.43 0.45 0.51 0.54 0.53", "LAK, whole hole": "0.00 0.00 0.00 0.00 0.01 0.03 0.09 0.23 0.44 0.68 0.85 0.97 0.93 0.73 0.54 0.49 0.51 0.55 0.71 0.78 0.76 0.76 0.67 0.52 0.42 0.40 0.42 0.48 0.55 0.54 0.46 0.39 0.35 0.31 0.31 0.35 0.39 0.40 0.43 0.48 0.49"}, "peaks_in_eV_(and_Mb)": {"r²SCAN, whole hole": "533.8 (1.01), 537.6 (0.80), 542.2 (0.55)", "r²SCAN, half a hole": "533.9 (1.02), 538.4 (0.98), 542.0 (0.69)", "LAK, whole hole": "533.6 (0.98), 537.5 (0.78), 542.2 (0.55)"}, "edge_eV": {"r²SCAN, whole hole": 531.69, "r²SCAN, half a hole": 531.53, "LAK, whole hole": 531.56}, "mean_energy_eV": {"r²SCAN, whole hole": 538.75, "r²SCAN, half a hole": 538.9, "LAK, whole hole": 538.7}}, "change_from_the_perfect_film_eV": {"edge": {"r²SCAN, whole hole": 0.13, "r²SCAN, half a hole": 0.04, "LAK, whole hole": 0.09}, "mean energy": {"r²SCAN, whole hole": 0.08, "r²SCAN, half a hole": 0.08, "LAK, whole hole": 0.08}}, "run_times": ["r²SCAN ground state, with core levels and field gradients, in VASP, 2 runs (167 to 168 atoms): 577 to 1,270 s each on 16 vCPUs (AMD EPYC).", "r²SCAN single point with a core hole, and its absorption at that density, in VASP, 2 runs (167 to 168 atoms): 2,148 to 2,164 s each on 16 vCPUs (AMD EPYC, Intel Xeon).", "r²SCAN single point with half a core hole, and its absorption at that density, in VASP, 2 runs (167 to 168 atoms): 1,906 to 2,006 s each on 16 vCPUs (Intel Xeon).", "LAK single point with a core hole, and its absorption at that density, in VASP, 2 runs (167 to 168 atoms): 2,676 to 2,879 s each on 16 vCPUs (AMD EPYC, Intel Xeon).", "LAK ground state, with core levels and field gradients, in VASP, 2 runs (167 to 168 atoms): 547 to 562 s each on 16 vCPUs (AMD EPYC)."]}